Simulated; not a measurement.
{"series": "Ions by the loss of OMe from Si(NMe2)(OMe)ₙ, in the gas", "what_changes": "the number of OMe ligands, n", "about": "These values are gathered from the members' own records, and the series may have further members that aren't given here. A pair of members is compared in the methods that have both. The methods disagree on it if two put it in opposite orders, each by more than any stated margin, and it's otherwise too close to tell if one is within that margin. Signs are counted likewise. A percentage is null where the mean size is within the margin. Agreement between methods doesn't show that they're right.", "quantities": [{"quantity": "the threshold at 0 K of dissociative attachment, with the electron on what is lost, in eV", "methods_and_checks": ["A threshold is the least energy that an electron has to bring for the parts at rest, with no barrier or resonance calculated, and a negative one means that the step gives out energy. Single points in PySCF, in a triple-zeta basis with diffuse functions (quadruple zeta for CCSD(T)), on ωB97X-D3(BJ) structures, with a shared spin–orbit shift and, unless the value is vertical, zero-point energy. A member may never have been made. Each ion has the lowest form that any start reached. Other isomers weren't searched for, and may lie lower. Thresholds of attachment aren't checked against measurements."], "members": [{"member": "e⁻ + Si(NMe2)(OMe) → Si(NMe2) + OCH3⁻", "ωB97M-V": 3.14, "PBE0-D3(BJ)": 2.95, "r²SCAN-D4": 2.91, "B2GP-PLYP-D3(BJ)": 3.06, "CCSD(T)": 3.07}, {"member": "e⁻ + Si(NMe2)(OMe)2 → Si(NMe2)(OMe) + OCH3⁻", "ωB97M-V": 1.11, "PBE0-D3(BJ)": 1.32, "r²SCAN-D4": 1.41, "B2GP-PLYP-D3(BJ)": 1.28, "CCSD(T)": 1.24}, {"member": "e⁻ + Si(NMe2)(OMe)3 → Si(NMe2)(OMe)2 + OCH3⁻", "ωB97M-V": 3.83, "PBE0-D3(BJ)": 3.57, "r²SCAN-D4": 3.49, "B2GP-PLYP-D3(BJ)": 3.74}], "agreement": {"margin": 0.05, "all methods": {"on_each_member's_sign": {"agree": 3, "disagree": 0}, "on_each_pair's_order": {"agree": 3, "disagree": 0}}, "PBE0-D3(BJ) against ωB97M-V": {"on_each_member's_sign": {"agree": 3, "disagree": 0}, "on_each_pair's_order": {"agree": 3, "disagree": 0}, "mean_difference": -0.08, "mean_absolute_difference_as_percent_of_the_mean_size": 8.2, "mean_absolute_difference_in_changes_between_members_as_percent_of_their_mean_size": 17.3}, "r²SCAN-D4 against ωB97M-V": {"on_each_member's_sign": {"agree": 3, "disagree": 0}, "on_each_pair's_order": {"agree": 3, "disagree": 0}, "mean_difference": -0.09, "mean_absolute_difference_as_percent_of_the_mean_size": 10.8, "mean_absolute_difference_in_changes_between_members_as_percent_of_their_mean_size": 23.5}, "B2GP-PLYP-D3(BJ) against ωB97M-V": {"on_each_member's_sign": {"agree": 3, "disagree": 0}, "on_each_pair's_order": {"agree": 3, "disagree": 0}, "mean_difference": 0.0, "mean_absolute_difference_as_percent_of_the_mean_size": 4.2, "mean_absolute_difference_in_changes_between_members_as_percent_of_their_mean_size": 9.6}, "CCSD(T) against ωB97M-V": {"on_each_member's_sign": {"agree": 2, "disagree": 0}, "on_each_pair's_order": {"agree": 1, "disagree": 0}, "mean_difference": 0.03, "mean_absolute_difference_as_percent_of_the_mean_size": 4.7, "mean_absolute_difference_in_changes_between_members_as_percent_of_their_mean_size": 9.9}}}, {"quantity": "the threshold at 0 K of dissociative ionisation, in eV", "methods_and_checks": ["A threshold is the least energy that an electron has to bring for the parts at rest, with no barrier or resonance calculated, and a negative one means that the step gives out energy. Single points in PySCF, in a triple-zeta basis with diffuse functions (quadruple zeta for CCSD(T)), on ωB97X-D3(BJ) structures, with a shared spin–orbit shift and, unless the value is vertical, zero-point energy. A member may never have been made. Each ion has the lowest form that any start reached. Other isomers weren't searched for, and may lie lower. The check that follows covers only the members that are marked as within it. On 16 measured thresholds of dissociative ionisation (of halomethanes, three hydrides and three carbonyls), ωB97M-V is off by a mean of 0.25 eV (2.1%), which passes the limit of 3% that was set beforehand, as do its trends."], "members": [{"member": "e⁻ + Si(NMe2)(OMe) → Si(NMe2)⁺ + OCH3 + 2 e⁻", "ωB97M-V": 10.84, "PBE0-D3(BJ)": 10.86, "r²SCAN-D4": 10.88, "B2GP-PLYP-D3(BJ)": 10.91, "CCSD(T)": 11.02}, {"member": "e⁻ + Si(NMe2)(OMe)2 → Si(NMe2)(OMe)⁺ + OCH3 + 2 e⁻", "ωB97M-V": 10.69, "PBE0-D3(BJ)": 10.61, "r²SCAN-D4": 10.59, "B2GP-PLYP-D3(BJ)": 10.71, "CCSD(T)": 10.86}, {"member": "e⁻ + Si(NMe2)(OMe)3 → Si(NMe2)(OMe)2⁺ + OCH3 + 2 e⁻", "ωB97M-V": 10.8, "PBE0-D3(BJ)": 10.66, "r²SCAN-D4": 10.65, "B2GP-PLYP-D3(BJ)": 10.77}], "agreement": {"margin": 0.05, "all methods": {"on_each_member's_sign": {"agree": 3, "disagree": 0}, "on_each_pair's_order": {"agree": 1, "disagree": 0, "too_close_to_tell": 2}}, "PBE0-D3(BJ) against ωB97M-V": {"on_each_member's_sign": {"agree": 3, "disagree": 0}, "on_each_pair's_order": {"agree": 1, "disagree": 0, "too_close_to_tell": 2}, "mean_difference": -0.0667, "mean_absolute_difference_as_percent_of_the_mean_size": 0.7, "mean_absolute_difference_in_changes_between_members_as_percent_of_their_mean_size": 106.7}, "r²SCAN-D4 against ωB97M-V": {"on_each_member's_sign": {"agree": 3, "disagree": 0}, "on_each_pair's_order": {"agree": 2, "disagree": 0, "too_close_to_tell": 1}, "mean_difference": -0.07, "mean_absolute_difference_as_percent_of_the_mean_size": 0.9, "mean_absolute_difference_in_changes_between_members_as_percent_of_their_mean_size": 126.7}, "B2GP-PLYP-D3(BJ) against ωB97M-V": {"on_each_member's_sign": {"agree": 3, "disagree": 0}, "on_each_pair's_order": {"agree": 2, "disagree": 0, "too_close_to_tell": 1}, "mean_difference": 0.02, "mean_absolute_difference_as_percent_of_the_mean_size": 0.4, "mean_absolute_difference_in_changes_between_members_as_percent_of_their_mean_size": 66.7}, "CCSD(T) against ωB97M-V": {"on_each_member's_sign": {"agree": 2, "disagree": 0}, "on_each_pair's_order": {"agree": 1, "disagree": 0}, "mean_difference": 0.175, "mean_absolute_difference_as_percent_of_the_mean_size": 1.6, "mean_absolute_difference_in_changes_between_members_as_percent_of_their_mean_size": 6.7}}}, {"quantity": "the threshold at 0 K of dissociative attachment, with the electron on what remains, in eV", "methods_and_checks": ["A threshold is the least energy that an electron has to bring for the parts at rest, with no barrier or resonance calculated, and a negative one means that the step gives out energy. Single points in PySCF, in a triple-zeta basis with diffuse functions (quadruple zeta for CCSD(T)), on ωB97X-D3(BJ) structures, with a shared spin–orbit shift and, unless the value is vertical, zero-point energy. A member may never have been made. Each ion has the lowest form that any start reached. Other isomers weren't searched for, and may lie lower. Thresholds of attachment aren't checked against measurements."], "members": [{"member": "e⁻ + Si(NMe2)(OMe) → Si(NMe2)⁻ + OCH3", "note": "The singlet of Si(NMe2)⁻ lies too close to its triplet to be sure of its spin.", "ωB97M-V": 4.55, "PBE0-D3(BJ)": 4.09, "r²SCAN-D4": 4.0, "B2GP-PLYP-D3(BJ)": 4.49, "CCSD(T)": 4.48}, {"member": "e⁻ + Si(NMe2)(OMe)3 → Si(NMe2)(OMe)2⁻ + OCH3", "ωB97M-V": 3.9, "PBE0-D3(BJ)": 3.78, "r²SCAN-D4": 3.78, "B2GP-PLYP-D3(BJ)": 4.08}], "agreement": {"margin": 0.05, "all methods": {"on_each_member's_sign": {"agree": 2, "disagree": 0}, "on_each_pair's_order": {"agree": 1, "disagree": 0}}, "PBE0-D3(BJ) against ωB97M-V": {"on_each_member's_sign": {"agree": 2, "disagree": 0}, "on_each_pair's_order": {"agree": 1, "disagree": 0}, "mean_difference": -0.29, "mean_absolute_difference_as_percent_of_the_mean_size": 6.9, "mean_absolute_difference_in_changes_between_members_as_percent_of_their_mean_size": 52.3}, "r²SCAN-D4 against ωB97M-V": {"on_each_member's_sign": {"agree": 2, "disagree": 0}, "on_each_pair's_order": {"agree": 1, "disagree": 0}, "mean_difference": -0.335, "mean_absolute_difference_as_percent_of_the_mean_size": 7.9, "mean_absolute_difference_in_changes_between_members_as_percent_of_their_mean_size": 66.2}, "B2GP-PLYP-D3(BJ) against ωB97M-V": {"on_each_member's_sign": {"agree": 2, "disagree": 0}, "on_each_pair's_order": {"agree": 1, "disagree": 0}, "mean_difference": 0.06, "mean_absolute_difference_as_percent_of_the_mean_size": 2.8, "mean_absolute_difference_in_changes_between_members_as_percent_of_their_mean_size": 36.9}}}]}